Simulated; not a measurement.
{"formula": "Pd2Ag13", "space_group": "P-1", "property": "relaxed structure and formation energy", "method": {"name": "r²SCAN", "program": "dft", "known_error": "On alloys and other crystals with few anions or none in our tests, it missed measured formation enthalpies by 0.05 eV per atom and volumes by 1.5% on average. Its competing phases and elements may have used any of our builds. Put on one zero, their energies agreed within 0.13 meV per atom in nine of ten, but about one magnetic run in fifty ended in another state."}, "notes": ["A learned potential took the relaxation's first steps, and DFT finished it. No distortion of lower symmetry was looked for, except any that an order of spins or orbitals brings, so the crystal may be unstable against one.", "The hull is built from a list of measured and predicted phases of these elements, in the same method. Most of those were relaxed by a learned potential and then loosely by DFT, which in a few left the potential's cell as it was.", "In our tests the cohesive energies of 22 transition metals missed by 0.4 eV per atom on average, and a compound carries its elements' errors in proportion.", "The states at the Fermi level are averaged over about 0.1 eV.", "A label such as Ag1 counts that element's sites, in the structure's order.", "The formation energy is relative to fcc Pd (ferromagnetic in r²SCAN, unlike the real metal; the moments lower that metal by about 10 meV per Pd atom) and fcc Ag.", "Our list of phases has no other structure of this formula, so none was compared."], "structure": {"cell": {"a": 4.984, "b": 7.043, "c": 7.647, "alpha": 71.9, "beta": 84.01, "gamma": 90.22}, "sites": [["Pd", "2i", 0.0671, 0.1328, 0.6006], ["Ag", "1a", 0, 0, 0], ["Ag", "2i", 0.133, 0.2621, 0.2055], ["Ag", "2i", 0.1993, 0.3978, 0.7999], ["Ag", "2i", 0.2642, 0.5316, 0.4011], ["Ag", "2i", 0.3326, 0.6654, 0.9989], ["Ag", "2i", 0.3965, 0.8022, 0.597], ["Ag", "2i", 0.4663, 0.9318, 0.2018]], "relaxed_in": "r²SCAN", "before_relaxation": {"source": "a calculated one from the Alexandria database", "space_group": "P-1", "cell": {"a": 5.051, "b": 7.159, "c": 7.702, "alpha": 71.65, "beta": 84.05, "gamma": 89.45}, "sites": [["Pd", "2i", 0.0668, 0.1326, 0.6006], ["Ag", "1a", 0, 0, 0], ["Ag", "2i", 0.1329, 0.2618, 0.2056], ["Ag", "2i", 0.1988, 0.3975, 0.8003], ["Ag", "2i", 0.2641, 0.5315, 0.4011], ["Ag", "2i", 0.3327, 0.6654, 0.9987], ["Ag", "2i", 0.3964, 0.8023, 0.5967], ["Ag", "2i", 0.4666, 0.932, 0.2016]]}}, "values": {"formation_energy_eV_per_atom": -0.038, "energy_above_hull_meV_per_atom": 3, "cohesive_energy_eV_per_atom": 3.07, "band_gap_eV": 0.0, "states_at_fermi_level_per_eV_per_atom": 0.26, "unenhanced_sommerfeld_coefficient_mJ_per_K2_per_mol_of_atoms": 0.61, "density_g_per_cm3": 10.58, "volume_Å3_per_atom": 16.9, "magnetic_order": "none", "dimensions_of_bonding": 3, "is_polar": false, "nearest_neighbours_Å": {"Pd–Ag": 2.83, "Ag–Ag": 2.85}, "neighbours": {"Pd": "11 Ag at 2.83 to 2.89 Å and 1 Pd at 2.88 Å [cuboctahedron]", "Ag1, Ag4 and Ag7": "10 Ag at 2.85 to 2.91 Å and 2 Pd at 2.86 to 2.89 Å [cuboctahedron]", "Ag2": "2 Pd at 2.83 and 2.85 Å and 10 Ag at 2.86 to 2.93 Å [cuboctahedron]", "Ag3": "11 Ag at 2.86 to 2.93 Å and 1 Pd at 2.86 Å [cuboctahedron]", "Ag5": "12 Ag at 2.87 to 2.91 Å [cuboctahedron]", "Ag6": "9 Ag at 2.85 to 2.90 Å and 3 Pd (1 at 2.85, 1 at 2.86 and 1 at 2.89 Å) [cuboctahedron]"}, "lowest_mixture_of_other_formulas": [{"formula": "PdAg7", "space_group": "Fm-3m", "share_of_atoms": 0.8, "formation_energy_eV_per_atom": -0.039, "structure_is_from": "Alexandria"}, {"formula": "PdAg5", "space_group": "Cmmm", "share_of_atoms": 0.2, "formation_energy_eV_per_atom": -0.052, "structure_is_from": "Alexandria"}], "energy_above_that_mixture_meV_per_atom": 3}, "notes_on_the_results": {"notes": ["The relaxed crystal is itself among the listed phases, one from Alexandria.", "No lower state came from starting with parallel or opposed spins."]}, "run_times": {"relaxation_and_ground_state": ["The learned potential PET-MAD, first guess at the structure, which DFT may not use (15 atoms): 9 s on 4 vCPUs (Intel Xeon).", "r²SCAN single point, 11 runs: from 5 s (15 atoms, 45 k-points, spin-polarised) to 69 s (30 atoms, 64 k-points, spin-polarised, light settings) on 16 vCPUs, summing to 4.7 min.", "r²SCAN relaxation, 2 runs (15 atoms): 14 s (160 k-points, 5 steps) and 2.6 min (360 k-points, 4 steps) on 16 vCPUs.", "r²SCAN single point with band energies (15 atoms, 192 k-points, bands at 490 k-points): 42 s on 16 vCPUs (Intel Xeon).", "Together these used 2.2 vCPU-hours."]}}